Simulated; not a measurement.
{"formula": "Hg2(H4TeO6)(H6TeO6)·2H2O", "space_group": "P-1", "property": "effective masses", "method": {"name": "r²SCAN+rVV10 without spin–orbit coupling or phonons, as the bare bands' conductivity masses, averaged over each edge's carriers at 300 K", "program": "The DFT code and BoltzTraP2 26.3.1", "known_error": "In our tests against HSE06 with spin–orbit coupling, r²SCAN's mean masses were 8% off for the electrons of 12 semiconductors and 13% off for the holes of nine, which were mostly too light."}, "notes": ["A carrier's mass is the harmonic mean over directions.", "The distance to the next band is the least at one k-point, among the states within 0.1 eV of the edge.", "Coordinates of k are in the reciprocal axes of the conventional cell.", "The remaining notes are on the crystal's structure and ground state.", "The gap in r²SCAN+rVV10 is typically 20 to 30% too narrow, by our tests."], "values": {"electron_mass_mₑ": 1.1, "electron_masses_by_direction_mₑ": {"at 11° from [101]": 0.5, "at 14° from the normal to the ac plane": 1.5, "at 17° from [10−1]": 6.4}, "electron_density_of_states_mass_mₑ": 1.8, "effective_density_of_conduction_states_at_300_K_per_cm3": 6e+19, "conduction_bottom_at": "zone-boundary point k = (0, 0, 0.5)", "distance_to_the_next_conduction_band_eV": 0.85, "hole_mass_mₑ": 2.4, "hole_masses_by_direction_mₑ": {"at 14° from the normal to the bc plane": 1.2, "at 7° from c": 4.0, "at 11° from the normal to the ac plane": 7.3}, "hole_density_of_states_mass_mₑ": 2.9, "effective_density_of_valence_states_at_300_K_per_cm3": 1.2e+20, "valence_top_at": "zone-boundary point k = (0.5, 0, 0)", "distance_to_the_next_valence_band_eV": 0.36}, "structure": {"cell": {"a": 6.001, "b": 6.562, "c": 8.736, "alpha": 91.34, "beta": 106.55, "gamma": 95.31}, "sites": [["Hg", "2i", 0.321, 0.0544, 0.4014], ["H", "2i", 0.0783, 0.2606, 0.718], ["H", "2i", 0.1271, 0.7266, 0.7438], ["H", "2i", 0.1916, 0.3565, 1.014], ["H", "2i", 0.283, 0.4984, 0.3356], ["H", "2i", 0.3809, 0.6656, 0.1348], ["H", "2i", 0.4356, 1.0357, 0.0885], ["H", "2i", 0.4683, 0.5151, 0.7938], ["Te", "1a", 0, 0, 0], ["Te", "1g", 0, 0.5, 0.5], ["O", "2i", 0.026, 0.24, 0.6004], ["O", "2i", 0.038, 0.1241, 0.2017], ["O", "2i", 0.1103, 0.2556, 0.9248], ["O", "2i", 0.2133, 0.6352, 0.6926], ["O", "2i", 0.2672, 0.442, 0.4368], ["O", "2i", 0.3217, 0.9162, 0.0695], ["O", "2i", 0.3721, 0.5237, 0.1662]], "relaxed_in": "r²SCAN+rVV10", "starting_structure": "a calculated one from the Materials Project"}, "ground_state": {"method": "r²SCAN+rVV10", "program": "dft", "energy_above_hull_meV_per_atom": 19, "magnetic_order": "none"}, "run_times": {"this_property": ["r²SCAN+rVV10 single point with band energies, 5 runs (32 atoms, 32 k-points): from 14 s (bands at 99 k-points) to 28 s (bands at 263 k-points) on 16 vCPUs, summing to 1.8 min.", "BoltzTraP2, band interpolation and Boltzmann transport (32 atoms, 3 bands, 618 irreducible k-points): 8 s on 4 vCPUs (AMD EPYC).", "Together these used 29 vCPU-minutes."]}}